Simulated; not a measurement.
{"formula": "SnGeS3", "space_group": "P2_1/c", "property": "relaxed structure and ground state", "method": {"name": "LDA", "program": "dft", "in_general": "The crystal is relaxed with density functional theory in a plane-wave PAW code, using LDA, the local density approximation, with spin. DFT starts from a learned potential's guess (PET-MAD or PET-OMat) where that lies near the starting structure, and from the starting structure too where the guess goes far. A few collinear magnetic orders are tried wherever a moment survives, and the relaxation keeps the starting symmetry unless such an order lowers it. All this is at 0 K, for perfectly ordered crystals, without zero-point energy, spin–orbit coupling, a Hubbard U or long-range dispersion forces.", "caveats": ["Its PAW files were made for PBE, and in tests two programs' LDA formation energies typically differed by 0.01 eV per atom, and by 0.02 in oxides."]}, "structure": {"cell": {"a": 7.022, "b": 9.827, "c": 6.786, "beta": 105.1}, "sites": [["Sn", "4e", 0.1333, 0.0877, 0.2672], ["Ge", "4e", 0.3264, 0.7037, 0.5002], ["S", "4e", 0.0503, 0.6798, 0.9271], ["S", "4e", 0.2257, 0.4958, 0.406], ["S", "4e", 0.4768, 0.2064, 0.6791]], "relaxed_in": "LDA", "starting_structure": "a measured one from the Crystallography Open Database", "before_relaxation": {"space_group": "P2_1/c", "cell": {"a": 7.27, "b": 10.197, "c": 6.846, "beta": 105.34}, "sites": [["Sn", "4e", 0.1247, 0.0815, 0.2738], ["Ge", "4e", 0.3189, 0.7084, 0.4967], ["S", "4e", 0.0519, 0.6783, 0.9191], ["S", "4e", 0.2241, 0.5054, 0.4132], ["S", "4e", 0.4874, 0.2158, 0.6856]]}}, "values": {"volume_Å3_per_atom": 22.6, "density_g_per_cm3": 4.22, "formation_energy_eV_per_atom": -0.408, "band_gap_eV": 1.15, "least_direct_gap_eV": 1.46, "magnetic_order": "none"}, "measured": ["Measured at an unlisted temperature: a = 7.270 Å, b = 10.197 Å, c = 6.846 Å and β = 105.34° (Sejkora et al., European Journal of Mineralogy, 2001; COD 9005509). The relaxed volume is 7.6% smaller. In the measured cell, the relaxed fractional coordinates put every atom within 0.13 Å of its measured place."], "notes_on_the_results": {"notes": ["Relaxed SnGeS₃: space group P2_1/c, 20 atoms in the primitive cell, 22.60 Å³ per atom, 4.22 g/cm³", "Neighbours: Sn has 7 S (5 at 2.65 to 2.96 and 2 at 3.32 to 3.39 Å) [1 more S at 3.93 Å]. Ge has 4 S (1 at 2.19, 1 at 2.20 and 2 at 2.25 Å) [GeS₄ tetrahedron, angles 102 to 120°]. S1 has 1 Ge at 2.19 Å and 3 Sn (1 at 2.78, 1 at 2.86 and 1 at 2.96 Å). S2 has 1 Ge at 2.20 Å and 2 Sn at 2.65 and 2.82 Å. S3 has 2 Ge at 2.25 Å (103° apart) and 2 Sn at 3.32 and 3.39 Å. The shortest Sn–Ge distance is 3.46 Å and Ge–Ge 3.51 Å.", "The strongest bonds, judged by their lengths, form layers, and the shortest contact between those is S–S at 3.29 Å.", "DFT ends in this structure both from the starting structure and from a learned potential's guess.", "Formation energy: −0.408 eV per atom, from white Sn (space group I4_1/amd; LDA puts this form 18 meV per atom lower than grey Sn), Ge (space group Fd-3m) and orthorhombic S₈ (space group Fddd).", "Magnetism: no moments survive from a start with parallel spins.", "Band gap (LDA): 1.15 eV, indirect, from the zone-boundary point k = (0.5, 0, 0) to Γ. The least direct gap is 1.46 eV, at Γ. Here k is in the reciprocal axes of the conventional cell."]}, "run_times": {"this_calculation": ["LDA single point, 2 runs (20 atoms, 20 k-points, spin-polarised): 12 s each on 4 vCPUs (AMD EPYC).", "LDA relaxation, 3 runs (20 atoms): from 14 s (12 k-points, 8 steps) to 46 s (20 k-points, 11 steps) on 4 vCPUs, summing to 91 s.", "LDA relaxation, 2 runs (20 atoms): 9 s (90 k-points, 2 steps) and 16 s (24 k-points, 6 steps) on 16 vCPUs (AMD EPYC).", "LDA single point with band energies (20 atoms, 24 k-points, bands at 79 k-points): 12 s on 16 vCPUs (AMD EPYC).", "LDA single point with band energies (20 atoms, 24 k-points, bands at 21 k-points): 12 s on 4 vCPUs (AMD EPYC).", "Together these used 18 vCPU-minutes."]}}